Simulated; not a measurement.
{"compound": "Fe(C16H23Si)2", "formula": "C32H46FeSi2", "g_per_mol": 542.7, "ligands_with_charges_guessed_from_their_bond_lengths": {"C16H23Si": "CC(C)(C)c1c[c-]([Si](C)(C)C)c2ccccc12, bound by 5 C"}, "crystal": "The start is a measured structure (at 173 K, 2004, doi:10.1021/om0495675; COD 4061159). Some of its sites were disordered, and only one of each was kept. As it's used here, it's in P2_1/c and is made of molecules, with 4 C32H46FeSi2 in a primitive cell.", "method": "Plane-wave PAW DFT in VASP 6.6.1, at 520 eV, without spin–orbit coupling. rev-vdW-DF2 relaxed the crystal, with its cell and in its starting symmetry unless a mode at Γ proved clearly unstable, and the free molecule. r²SCAN-D4, r²SCAN+rVV10 and, in all but the dearest crystals, PBE0-D4 are single points on those structures. The compound is taken to stay this crystal and to evaporate whole: melting, other crystal forms, the loss of a ligand and decomposition weren't calculated, so a value doesn't show that it can be sublimed. Each molecule is in a cube that keeps it over 9 Å from its images, with a dipole correction. The crystal's k-mesh is 2×1×1 for its energies, in a primitive cell of 9.8×18.0×18.8 Å, and repeats over at least 10.5 Å for its relaxation. PBE0's exact exchange is cut off at 7 Å in both phases. No larger or smaller molecule was tried in the vapour. Its vibrations weren't calculated, so it has no vapour pressure, and the crystal's stability is untested.", "known_errors": ["In a check against measurements, rev-vdW-DF2 met our marks for enthalpies and temperatures, but missed our mark for changes between like compounds. They're mostly halides, carbonyls, cyclopentadienyls and β-diketonates, with no amide or alkoxide. Some vibrations, single points and gases' shapes were redone after its first scores.", "On 69 measured crystals the enthalpy's mean error was 13% in rev-vdW-DF2, 13% in r²SCAN-D4, 19% in r²SCAN+rVV10 and 11% in PBE0-D4, with biases of +8%, +3%, +17% and +3%. Part of that is the measurements', as two of one compound differ by 13% on average, in the 39 that have several. In rev-vdW-DF2 the change between 92 like pairs was off by 14 kJ/mol (81% of its mean size), with the right sign in 40 of the 53 changes of 10 kJ/mol or more.", "On 29, the kelvins at which a measured pressure is reached were off by 8%, 12%, 8% and 12%, in that order of methods, and the pressures by a mean 1.0, 1.6, 1.0 and 1.7 powers of ten. For the 16 metal-organics, hypothetical packings included, log10 of the calculated pressure over the measured one averaged +1.2, +1.9, +0.1 and +2.4, and 9 M(acac)3's entropies of sublimation were 12 to 20% too high, which r²SCAN+rVV10's high enthalpies offset.", "Hypothetical packings were off by 24% in 25 enthalpies and 15% in 6 temperatures, in rev-vdW-DF2. The worst temperature, ZrBr4's, was off by -44%.", "A second DFT program, our DFT code, repeated 44 early crystals' static energies on the same structures. It differed by a mean 1.5% in r²SCAN+rVV10, but was always lower in rev-vdW-DF2: by 4 to 7% for compounds with carbon, and by up to 18% for halides.", "In small crystals, 680 eV (six tested) or finer grids (five) moved the static energies by 0.6% at most. Another 3 Å on the least vacuum and the mesh's least repeat (eleven) moved them by up to 0.3%, or 2% in SbI3. A larger cell for the vibrations moved six crystals' entropies by up to 1.6%, and their lowest optical modes by up to 7%, but in 39 whose first cell had forces of over 0.04 eV/Å it moved the entropy by up to 6%, and in 17 of those a low mode by 10 to 58%. ", "For a random 30 early molecules of over 35 atoms, a longer search of the gas's shapes, from another seed, gained at most 0.6 kJ/mol (0.3% of the static energy). "], "spin": {"net_unpaired_electrons": "0", "about": "The lowest that was found in r²SCAN, for the molecule in its starting shape. It's held in both phases, with the crystal's molecules parallel.", "others_in_kJ_per_mol_above_it": {"2": 73, "4": 132}}, "sublimation": [{"change": "Fe(C16H23Si)2, crystal → Fe(C16H23Si)2, gas", "static_energy_kJ_per_mol": {"rev-vdW-DF2": 155.7, "r²SCAN-D4": 137.3, "r²SCAN+rVV10": 160.6, "PBE0-D4": 133.3, "range": "27.3 kJ/mol, 19% of their mean size"}, "enthalpy_at_298_K_kJ_per_mol_guessed_as_2RT_less": {"rev-vdW-DF2": 150.8, "r²SCAN-D4": 132.4, "r²SCAN+rVV10": 155.6, "PBE0-D4": 128.4, "range": "27.2 kJ/mol, 19% of their mean size"}}], "parts_of_the_first_static_energy_kJ_per_mol": {"parting_the_rigid_molecules_in_rev-vdW-DF2": 164.3, "their_relaxing_in_the_gas_in_rev-vdW-DF2": -8.6, "the_D4_term_of_r²SCAN-D4": 103.9, "the_D4_term_of_PBE0-D4": 161.5}, "in_rev-vdW-DF2": {"mean_bonds_Å": {"measured": {"Fe–C": 2.103}, "relaxed_crystal": {"Fe–C": 2.091}, "gas": {"Fe–C": 2.084}}, "crystal": {"density_g_per_cm3": 1.236, "short_contacts_between_molecules_Å": {"C···H": 2.71, "H···H": 2.21, "C···C": 3.45}, "space_group": "P2_1/c", "hall_symbol": "-P 2ybc", "cell_Å_and_degrees": [18.84, 9.786, 17.955, 90.0, 118.261, 90.0], "fractional_sites": "Fe 0.7739 0.8248 0.9748; Si 0.5965 0.5950 0.8991; Si 0.6734 0.9965 0.0808; C 0.8625 0.6138 0.8375; C 0.9609 0.0923 0.0603; C 0.8321 0.5038 0.8663; C 0.8970 0.1834 0.0467; C 0.8363 0.7459 0.8353; C 0.9558 0.9546 0.0727; C 0.7746 0.5259 0.8914; C 0.8274 0.1361 0.0448; C 0.8120 0.0810 0.8338; C 0.6795 0.1375 0.8271; C 0.6834 0.9969 0.7124; C 0.8737 0.5183 0.1280; C 0.9624 0.6152 0.0718; C 0.9858 0.6773 0.2178; C 0.7267 0.0269 0.8082; C 0.9209 0.6453 0.1263; C 0.6372 0.4703 0.9897; C 0.5523 0.4945 0.7970; C 0.5152 0.7017 0.9028; C 0.7171 0.1437 0.1567; C 0.5882 0.0676 0.9809; C 0.6374 0.8659 0.1323; C 0.6649 0.8495 0.8705; C 0.7895 0.7835 0.0929; C 0.7751 0.7731 0.8586; C 0.8856 0.9015 0.0734; C 0.7434 0.6603 0.8866; C 0.8200 0.9944 0.0584; C 0.7270 0.8933 0.8513; C 0.8653 0.7681 0.0933; C 0.6754 0.7080 0.8962; C 0.7582 0.9200 0.0680; H 0.9065 0.5927 0.8155; H 0.0154 0.1332 0.0614; H 0.8550 0.4006 0.8682; H 0.9037 0.2921 0.0375; H 0.8596 0.8270 0.8112; H 0.0067 0.8884 0.0850; H 0.7503 0.4399 0.9113; H 0.7795 0.2074 0.0366; H 0.8080 0.1867 0.8109; H 0.8424 0.0211 0.8054; H 0.8499 0.0800 0.9028; H 0.6807 0.2338 0.7959; H 0.7067 0.1566 0.8955; H 0.6159 0.1087 0.8035; H 0.6797 0.0900 0.6764; H 0.6219 0.9580 0.6916; H 0.7165 0.9186 0.6970; H 0.8259 0.4924 0.0641; H 0.8455 0.5339 0.1690; H 0.9146 0.4301 0.1533; H 0.9199 0.6245 0.0042; H 0.9870 0.5107 0.0836; H 0.0130 0.6852 0.0866; H 0.0274 0.5901 0.2452; H 0.9581 0.6973 0.2589; H 0.0216 0.7678 0.2198; H 0.5878 0.4064 0.9872; H 0.6660 0.5224 0.0513; H 0.6822 0.4008 0.9873; H 0.5252 0.5635 0.7419; H 0.5051 0.4232 0.7930; H 0.5992 0.4340 0.7919; H 0.4865 0.7701 0.8475; H 0.5392 0.7650 0.9602; H 0.4678 0.6355 0.9027; H 0.7282 0.2340 0.1272; H 0.7743 0.1143 0.2117; H 0.6746 0.1737 0.1800; H 0.5517 0.9883 0.9354; H 0.6109 0.1374 0.9488; H 0.5478 0.1271 0.9973; H 0.6168 0.7697 0.0964; H 0.5870 0.9071 0.1405; H 0.6867 0.8407 0.1957; H 0.6169 0.9148 0.8678; H 0.7585 0.7026 0.1077"}, "gas": {"Fe(C16H23Si)2": {"search": "The learned potential OrbMol-v2 relaxed 32 shaken starts, with any groups turned, and no other isomer tried. DFT relaxed the shape that it has in the crystal's start, and the potential's lowest. They ended within 0.3 kJ/mol.", "ligand_atoms_at_bonding_distance": "Fe has 10 C", "dipole_D": 0.28, "structure_Å": "Fe 0.221 0.031 0.042; Si -2.392 1.436 -2.126; Si -2.533 -2.120 1.181; C 3.162 2.394 -1.360; C 2.962 -1.544 2.535; C 2.421 2.213 -2.565; C 1.814 -1.625 3.377; C 2.577 2.236 -0.125; C 2.847 -1.483 1.165; C 1.101 1.835 -2.528; C 0.549 -1.606 2.844; C 1.833 1.946 3.068; C -0.632 1.729 3.427; C 0.304 3.848 2.483; C 3.265 -1.238 -2.090; C 2.185 -3.502 -2.006; C 1.134 -1.659 -3.331; C 0.449 2.308 2.502; C 1.917 -1.980 -2.048; C -2.378 0.047 -3.398; C -2.333 3.082 -3.045; C -3.986 1.395 -1.124; C -2.381 -3.737 2.141; C -3.347 -0.842 2.300; C -3.604 -2.449 -0.331; C -1.035 1.573 0.484; C -0.336 -1.763 -0.747; C 1.188 1.919 -0.037; C 1.553 -1.539 0.562; C 0.451 1.681 -1.268; C 0.384 -1.565 1.428; C 0.247 1.837 1.069; C 1.092 -1.652 -0.812; C -0.937 1.418 -0.946; C -0.808 -1.661 0.611; H 4.218 2.668 -1.424; H 3.954 -1.533 2.991; H 2.918 2.366 -3.525; H 1.950 -1.690 4.459; H 3.171 2.392 0.775; H 3.744 -1.432 0.551; H 0.534 1.710 -3.454; H -0.327 -1.681 3.493; H 2.097 0.902 2.853; H 1.835 2.084 4.161; H 2.621 2.597 2.663; H -0.479 2.100 4.453; H -0.583 0.631 3.447; H -1.644 2.029 3.115; H 0.457 4.257 3.496; H -0.699 4.145 2.138; H 1.047 4.305 1.811; H 3.993 -1.678 -1.394; H 3.148 -0.174 -1.847; H 3.700 -1.316 -3.100; H 2.725 -3.781 -1.087; H 2.797 -3.805 -2.872; H 1.241 -4.069 -2.034; H 1.742 -1.925 -4.211; H 0.897 -0.587 -3.387; H 0.195 -2.230 -3.393; H -3.192 0.203 -4.126; H -2.525 -0.943 -2.942; H -1.430 0.019 -3.958; H -3.218 3.200 -3.691; H -1.439 3.171 -3.680; H -2.318 3.924 -2.334; H -4.059 2.285 -0.478; H -4.069 0.506 -0.483; H -4.859 1.402 -1.797; H -3.376 -4.116 2.426; H -1.789 -3.619 3.061; H -1.888 -4.508 1.527; H -3.573 0.096 1.772; H -2.711 -0.594 3.164; H -4.298 -1.242 2.690; H -3.679 -1.581 -1.003; H -4.627 -2.719 -0.022; H -3.201 -3.293 -0.914; H -1.961 1.480 1.047; H -0.983 -1.889 -1.611"}}}, "run_times": ["r²SCAN single point on a molecule, to choose its spin, in VASP, 3 runs (81 atoms): 96 to 151 s each on 32 vCPUs (AMD EPYC).", "rev-vdW-DF2 relaxation of a crystal and its cell in VASP (324 atoms): 6,877 s on 32 vCPUs (AMD EPYC).", "single points on a crystal, up to r²SCAN+rVV10, in VASP (324 atoms): 1,801 s on 32 vCPUs (AMD EPYC).", "single points on a crystal, up to PBE0, in VASP (324 atoms): 13,293 s on 32 vCPUs (AMD EPYC).", "rev-vdW-DF2 single point on a molecule in its crystal's shape, in VASP (81 atoms): 179 s on 32 vCPUs (AMD EPYC).", "a search of a molecule's shapes, with the learned potential OrbMol-v2 (81 atoms): 623 s on 8 vCPUs (AMD EPYC).", "rev-vdW-DF2 relaxation of a molecule in VASP, 2 runs (81 atoms): 851 to 1,820 s each on 32 vCPUs (AMD EPYC, Intel Xeon).", "single points on a molecule, up to r²SCAN+rVV10, in VASP (81 atoms): 813 s on 32 vCPUs (AMD EPYC).", "single points on a molecule, up to PBE0, in VASP (81 atoms): 661 s on 32 vCPUs (Intel Xeon)."]}